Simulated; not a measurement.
{"formula": "ErBiI6", "space_group": "C2", "property": "relaxed structure and formation energy", "method": {"name": "r²SCAN+rVV10", "program": "Our DFT code, and our DFT code for spin–orbit coupling", "known_error": "On layered crystals in our tests, it missed measured formation enthalpies by 0.08 eV per atom and volumes by 1.9% on average. Its competing phases and elements may have used any of our builds. Put on one zero, their energies agreed within 0.13 meV per atom in nine of ten, but about one magnetic run in fifty ended in another state."}, "notes": ["The values with spin–orbit coupling rest on a further run, with no atom moved. All the others leave it out. In our tests on four compounds of Pb, formation energies lay 0.12 eV per atom below measured enthalpies on average without the coupling, and 0.03 below with it.", "The hull is built from a list of measured and predicted phases of these elements, in the same method. Most of those were relaxed by a learned potential and then loosely by DFT, which in a few left the potential's cell as it was.", "A label such as I1 counts that element's sites, in the structure's order.", "Through its 6 I, Er shares edges with 3 Bi. Through its 6 I, Bi shares edges with 3 Er.", "Our list of phases has no other structure of this formula, so none was compared.", "Er is calculated as trivalent, with its 4f electrons held in the core, so their moment and levels are left out. Its PAW file is pslibrary's, regenerated with an added f projector that was set by agreement with VASP.", "Without spin–orbit coupling, the gap in r²SCAN+rVV10 of a compound of Pb, Bi or Po can be far wider than the real one, as it is in PbTe and Bi₂Te₃.", "With spin–orbit coupling a gap in r²SCAN+rVV10 is usually too narrow, so it needn't be nearer the real one than the gap without."], "values": {"formation_energy_eV_per_atom": -1.053, "energy_above_hull_meV_per_atom": 3, "band_gap_eV": 3.05, "gap_is_direct": false, "least_direct_gap_eV": 3.18, "density_g_per_cm3": 5.56, "volume_Å3_per_atom": 42.5, "magnetic_order_without_4f_moments": "none", "formation_energy_with_spin_orbit_eV_per_atom": -1.002, "band_gap_with_spin_orbit_eV": 2.02, "least_direct_gap_with_spin_orbit_eV": 2.08, "dimensions_of_bonding": 2, "is_polar": true, "nearest_neighbours_Å": {"Er–I": 3.0, "Bi–I": 3.08}, "neighbours": {"Er": "6 I at 3.00 Å [ErI₆ octahedron]", "Bi": "6 I (4 at 3.08 and 2 at 3.09 Å) [BiI₆ octahedron]", "I1": "1 Er at 3.00 Å and 1 Bi at 3.09 Å", "I2": "1 Er at 3.00 Å and 1 Bi at 3.08 Å", "I3": "1 Er at 3.00 Å and 1 Bi at 3.08 Å"}, "lowest_mixture_of_other_formulas": [{"formula": "BiI3", "space_group": "R-3", "share_of_atoms": 0.5, "formation_energy_eV_per_atom": -0.513, "structure_is_from": "the Materials Project"}, {"formula": "ErI3", "space_group": "R-3", "share_of_atoms": 0.5, "formation_energy_eV_per_atom": -1.598, "structure_is_by_analogy": true}], "energy_above_that_mixture_meV_per_atom": 3}, "structure": {"cell": {"a": 7.506, "b": 12.999, "c": 7.398, "beta": 109.61}, "sites": [["Er", "2a", 0, 0, 0], ["Bi", "2a", 0, 0.3333, 0], ["I", "4c", 0.2431, 0.1621, 0.255], ["I", "4c", 0.2419, 0.9997, 0.7495], ["I", "4c", 0.2461, 0.8384, 0.2519]], "relaxed_in": "r²SCAN+rVV10", "before_relaxation": {"source": "a calculated one from the Open Quantum Materials Database", "space_group": "C2", "cell": {"a": 7.722, "b": 13.391, "c": 7.726, "beta": 109.01}, "sites": [["Er", "2a", 0, 0, 0], ["Bi", "2a", 0, 0.3322, 0], ["I", "4c", 0.2257, 0.1614, 0.2464], ["I", "4c", 0.2401, 0.993, 0.7585], ["I", "4c", 0.2464, 0.8437, 0.2414]]}}, "notes_on_the_results": {"notes": ["DFT reaches this structure both by itself and after a learned potential has taken the relaxation's first steps. No distortion of lower symmetry was looked for, except any that an order of spins or orbitals brings, so the crystal may be unstable against one.", "The strongest bonds, judged by their lengths, form layers, and the shortest contact between those is I–I at 4.22 Å.", "The formation energy is relative to hcp Er (with weak ferromagnetic 5d moments in r²SCAN+rVV10; another order or stacking of that metal may lie slightly lower), rhombohedral Bi and solid I₂.", "Formation energies here have false steps from one lanthanide to the next. The energy above the hull mostly cancels these steps. These calculations overstate the lanthanides' contraction. In our r²SCAN tests against measured cells, insulators' volumes were typically 2% too large with Pr or Nd and 1 to 2% too small with Dy to Tm, against 0.5% too large with Y, La or Lu.", "No moments survive from a start with parallel spins.", "The band gap is indirect, from a point near k = (0.17, 0.3, 0.18) to the zone-boundary point k = (0.5, 0.5, −0.5). The least direct gap lies at the zone-boundary point k = (0, 1, 0). Here k is in the reciprocal axes of the conventional cell.", "The earlier builds can't add it with PAW files that hold 4f electrons in the core. The two runs' gaps are 2.01 eV with the coupling and 3.05 eV without it, and the gap that is given adds that change to the ground state's own."]}, "run_times": {"relaxation_and_ground_state": ["The learned potential PET-OMat, first guess at the structure, which DFT may not use (8 atoms): 11 s on 4 vCPUs (Intel Xeon).", "Our DFT code, r²SCAN+rVV10 single point, 2 runs (8 atoms, 3×3×3 k-mesh, spin-polarised): 10 to 11 s each on 4 vCPUs (AMD EPYC).", "Our DFT code, r²SCAN+rVV10 relaxation, 2 runs (8 atoms): 14 s (3×3×3 k-mesh, 7 steps) and 32 s (5×5×5 k-mesh, 5 steps) on 16 vCPUs (Intel Xeon).", "Our DFT code, r²SCAN+rVV10 relaxation, 3 runs (8 atoms, 3×3×3 k-mesh): from 8 s (2 steps) to 11 s (5 steps) on 4 vCPUs (AMD EPYC), summing to 28 s.", "Our DFT code, r²SCAN+rVV10 single point with band energies (8 atoms, 3×3×3 k-mesh, bands at 78 k-points): 12 s on 16 vCPUs (Intel Xeon).", "Our DFT code, r²SCAN+rVV10 single point with band energies, 2 runs (8 atoms, 3×3×3 k-mesh): 11 s (bands at 34 k-points) and 12 s (bands at 37 k-points) on 4 vCPUs (AMD EPYC).", "Our DFT code, r²SCAN+rVV10 single point with band energies (8 atoms, 3×3×3 k-mesh, bands at 10 k-points): 23 s on 4 vCPUs (Intel Xeon).", "Our DFT code, r²SCAN+rVV10+SOC single point with band energies (8 atoms, 3×3×3 k-mesh, bands at 10 k-points, with a search for the band edges over many further k-points): 2.7 min on 4 vCPUs (Intel Xeon).", "Together these used 33 vCPU-minutes."]}}